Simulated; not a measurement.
{"formula": "HfTiRuRh", "space_group": "P4mm", "property": "plasma frequency and Fermi velocity", "method": {"name": "r²SCAN", "program": "The DFT code and BoltzTraP2 26.3.1", "known_error": "In our tests on 28 metals, its plasma frequencies missed the measured ones by 13% in the median and were mostly too high, most of all in the magnets Fe and FeSn, at 1.7 and 2.6 times the measured."}, "notes": ["BoltzTraP2 interpolated the bands from 288 irreducible k-points. The sums over the Fermi surface are at 300 K, without spin–orbit coupling. The plasma frequency is Drude's, unscreened. All electrons are taken to have one mean free path λ, which isn't calculated. Correlations that make electrons heavier are left out."], "structure": {"cell": {"a": 3.181, "c": 6.245}, "sites": [["Hf", "1a", 0, 0, 0], ["Ti", "1a", 0, 0, 0.4973], ["Ru", "1b", 0.5, 0.5, 0.2607], ["Rh", "1b", 0.5, 0.5, 0.7391]], "relaxed_in": "r²SCAN", "starting_structure": "a calculated one from the Alexandria database"}, "values": {"plasma_frequency_eV": 4.86, "rms_fermi_velocity_1e5_m_per_s": 4.65, "resistivity_times_mean_free_path_1e-16_ohm_m2": 10.3, "lowest_plasma_frequency_eV": 4.37, "highest_plasma_frequency_eV": 5.08, "resistivity_times_mean_free_path_along_best_axis_1e-16_ohm_m2": 9.08, "resistivity_times_mean_free_path_along_worst_axis_1e-16_ohm_m2": 13.9}, "ground_state": {"method": "r²SCAN", "program": "dft", "energy_above_hull_meV_per_atom": 76, "magnetic_order": "none"}, "notes_on_the_results": {"notes": ["The plasma frequency is 5.08 eV in the ab plane and 4.37 along c, with a root mean square of 4.86. On their own k-mesh, these sums have 0.66 states per eV and atom at the Fermi level.", "The resistivity times λ is 9.08 × 10⁻¹⁶ Ω m² in the ab plane and 13.9 along c, with a harmonic mean of 10.3."]}, "run_times": {"this_property": ["r²SCAN single point with band energies, 3 runs (4 atoms, 720 k-points): from 16 s (bands at 288 k-points) to 20 s (bands at 320 k-points) on 4 vCPUs (AMD EPYC), summing to 53 s.", "BoltzTraP2, band interpolation and Boltzmann transport, 2 runs (4 atoms, 5 bands): 5 s (126 irreducible k-points) and 5 s (288 irreducible k-points) on 4 vCPUs (AMD EPYC).", "Together these used 4.2 vCPU-minutes."]}}